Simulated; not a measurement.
{"formula": "BaSnAsO", "space_group": "P6_3mc", "property": "relaxed structure and formation energy", "method": {"name": "r²SCAN+rVV10", "program": "dft"}, "notes": ["A learned potential took the relaxation's first steps, and DFT finished it. No distortion of lower symmetry was looked for, except any that an order of spins or orbitals brings, so the crystal may be unstable against one.", "The values with spin–orbit coupling rest on a further run, with no atom moved. All the others leave it out.", "The hull is built from a list of measured and predicted phases of these elements, in the same method. Most of those were relaxed by a learned potential and then loosely by DFT, which in a few left the potential's cell as it was.", "The states at the Fermi level are averaged over about 0.1 eV.", "Our list of phases has no other structure of this formula, so none was compared."], "caution": "Some of these results are doubtful; see the notes after them.", "structure": {"cell": {"a": 4.556, "c": 11.643}, "sites": [["Ba", "2b", "1/3", "2/3", 0], ["Sn", "2a", 0, 0, 0.2345], ["As", "2b", "1/3", "2/3", 0.2922], ["O", "2a", 0, 0, 0.0607]], "relaxed_in": "r²SCAN+rVV10", "before_relaxation": {"source": "a calculated one from the Alexandria database", "space_group": "P6_3mc", "cell": {"a": 4.621, "c": 12.001}, "sites": [["Ba", "2b", "1/3", "2/3", 0], ["Sn", "2a", 0, 0, 0.2307], ["As", "2b", "1/3", "2/3", 0.2886], ["O", "2a", 0, 0, 0.0587]]}}, "values": {"formation_energy_eV_per_atom": -1.483, "energy_above_hull_meV_per_atom": 104, "cohesive_energy_eV_per_atom": 4.38, "band_gap_eV": 0.0, "states_at_fermi_level_per_eV_per_atom": 0.3, "unenhanced_sommerfeld_coefficient_mJ_per_K2_per_mol_of_atoms": 0.7, "density_g_per_cm3": 5.51, "volume_Å3_per_atom": 26.16, "magnetic_order": "none", "formation_energy_with_spin_orbit_eV_per_atom": -1.481, "band_gap_with_spin_orbit_eV": 0.0, "states_at_fermi_level_with_spin_orbit_per_eV_per_atom": 0.3, "dimensions_of_bonding": 3, "is_polar": true, "nearest_neighbours_Å": {"Sn–O": 2.02, "Sn–As": 2.71, "Ba–O": 2.72}, "neighbours": {"Ba": "3 O at 2.72 Å and 4 As (1 at 3.40 and 3 at 3.57 Å)", "Sn": "1 O at 2.02 Å and 3 As at 2.71 Å [SnOAs₃ tetrahedron, angles 104 to 114°]", "As": "3 Sn at 2.71 Å and 4 Ba (1 at 3.40 and 3 at 3.57 Å)", "O": "1 Sn at 2.02 Å and 3 Ba at 2.72 Å"}, "shortest_distances_of_other_pairs_Å": {"Ba–Sn": 3.79}, "lowest_mixture_of_other_formulas": [{"formula": "Ba4Sn3O10", "space_group": "I4/mmm", "share_of_atoms": 0.425, "formation_energy_eV_per_atom": -2.617, "structure_is_by_analogy": true}, {"formula": "BaSn2As2", "space_group": "R-3m", "share_of_atoms": 0.297, "formation_energy_eV_per_atom": -0.662, "structure_is_by_analogy": true}, {"formula": "Ba3Sn2As4", "space_group": "P2_1/c", "share_of_atoms": 0.253, "formation_energy_eV_per_atom": -1.022, "structure_is_from": "the Materials Project"}, {"formula": "BaAs3", "space_group": "C2/m", "share_of_atoms": 0.025, "formation_energy_eV_per_atom": -0.795, "structure_is_from": "the Materials Project"}], "energy_above_that_mixture_meV_per_atom": 104}, "notes_on_the_results": {"notes": ["In a separate calculation of its elastic constants at 0 K, a strain lowered the structure's energy, so it came out mechanically unstable. These values are for it undistorted.", "Through its 4 As and 3 O, Ba shares edges with 6 Ba and 6 Sn, and corners with 6 Ba and 3 Sn. Through its 3 As and 1 O, Sn shares edges with 6 Ba, and corners with 3 Ba and 6 Sn (Sn–As–Sn 114°).", "The formation energy is relative to bcc Ba, grey Sn, grey As and O₂ molecules.", "No lower state came from starting with parallel or opposed spins."], "on_the_method": {"known_error": "On compounds with a large volume per atom in our tests, it missed measured formation enthalpies by 0.06 eV per atom and volumes by 1.7% on average. Its competing phases and elements may have used any of our builds. Put on one zero, their energies agreed within 0.13 meV per atom in nine of ten, but about one magnetic run in fifty ended in another state."}}, "run_times": {"relaxation_and_ground_state": ["The learned potential PET-MAD, first guess at the structure, which DFT may not use (8 atoms): 20 s on 4 vCPUs (Intel Xeon).", "r²SCAN+rVV10 single point, 7 runs (8 atoms): from 9 s (192 k-points, light settings) to 18 s (192 k-points, spin-polarised, light settings) on 4 vCPUs (AMD EPYC), summing to 86 s.", "r²SCAN+rVV10 single point, 3 runs (16 atoms, spin-polarised, light settings): from 11 s to 15 s (both of those: 96 k-points) on 16 vCPUs (AMD EPYC), summing to 39 s.", "r²SCAN+rVV10 relaxation (8 atoms, 256 k-points, 6 steps): 13 s on 16 vCPUs (AMD EPYC).", "r²SCAN+rVV10 single point with band energies (8 atoms, 324 k-points, bands at 120 k-points): 12 s on 16 vCPUs (AMD EPYC).", "r²SCAN+rVV10 single point with density of states (8 atoms, 147 k-points, 1,176-point k-mesh for the density of states): 9 s on 16 vCPUs (AMD EPYC).", "r²SCAN+rVV10+SOC single point with density of states (8 atoms, 147 k-points, 1,176-point k-mesh for the density of states): 24 s on 16 vCPUs (AMD EPYC).", "Together these used 33 vCPU-minutes."]}}